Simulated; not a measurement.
{"formula": "Rb2PdAuO4", "space_group": "Amm2", "property": "band gap", "method": {"name": "HSE06, without phonons or spin–orbit coupling", "program": "dft", "known_error": "In our one test on a magnet of a 4d or 5d metal HSE06's gap was about 2 eV wider than the measured one, and in 44 magnetic insulators of 3d metals it missed by 0.7 eV on average."}, "notes": ["The least direct gap is taken within one spin.", "Whether the gap is direct is judged in the zone of the magnetic cell, which is twice as large as the crystal's primitive cell and folds its bands.", "Spin–orbit coupling, which is left out, may change this gap.", "The remaining notes are on the crystal's structure and ground state.", "r²SCAN can choose the wrong magnetic order, or give one to a crystal that really has none."], "caution": "Some of these results are doubtful; see the notes after them.", "structure": {"cell": {"a": 5.971, "b": 4.704, "c": 12.222}, "sites": [["Rb", "2a", 0, 0, 0], ["Rb", "2b", 0.5, 0, 0.3965], ["Pd", "2a", 0, 0, 0.7003], ["Au", "2b", 0.5, 0, 0.6955], ["O", "4c", 0.2444, 0, 0.5907], ["O", "4c", 0.254, 0, 0.8052]], "relaxed_in": "r²SCAN", "starting_structure": "a calculated one from the Open Quantum Materials Database"}, "values": {"band_gap_eV": 1.22, "gap_type": "indirect", "least_direct_gap_eV": 1.3, "band_gap_with_spin_orbit_eV": null, "sizes_of_the_largest_moments_within_atomic_spheres_μB": {"Pd": 0.4, "O": 0.25}}, "ground_state": {"method": "r²SCAN", "program": "dft", "energy_above_hull_meV_per_atom": 37, "band_gap_eV": 0.15, "band_gap_with_spin_orbit_eV": 0.15, "magnetic_order": "ferromagnetic", "kind_of_order_is_decided_in_this_method": false}, "notes_on_the_results": {"notes": ["Both edges belong to the minority spin.", "HSE06 can hold up moments and open a false gap in a compound of a 4d or 5d metal that is really a metal, as many ruthenates and molybdates are.", "HSE06 with spin–orbit coupling isn't set up here for magnets. The change that the coupling makes in r²SCAN would leave a gap of 1.22 eV, but what it does to this partly filled shell there needn't hold in HSE06.", "The remaining notes are on the crystal's structure and ground state.", "The magnetic order is undecided, since an order that lay near or below parallel spins in rougher runs has no final run on this structure.", "A distortion to a lower symmetry shifts atoms by up to 0.05 Å, which is averaged out in the structure that is given."]}, "run_times": {"this_property": ["HSE06 single point with band energies, 2 runs (16 atoms, 24 k-points, spin-polarised): 95 s (bands at 9 k-points) and 1.8 min (bands at 4 k-points) on 16 vCPUs (Intel Xeon)."]}}